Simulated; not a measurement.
{"property": "adsorption energy", "adsorbate": "SnF4", "adsorbate_name": "tin tetrafluoride", "adsorbate_formula": "F4Sn", "surface": "bare Cu(111)", "series": ["Adsorption of compounds of Sn on bare Cu(111), changing the ligands", "Adsorption of the compounds MF4 on bare Cu(111), changing the central atom M", "Adsorption of SnF4 on the metals, nitrides and oxides that meet in selective deposition, changing the surface"], "definition": "The energy of the slab with one adsorbate, less those of the relaxed clean slab and the free adsorbate, so that a negative one means binding. It has no zero-point, thermal or spin–orbit term.", "method": "Plane-wave PAW DFT, with a dipole correction and Gaussian smearing of 0.2 eV, extrapolated to none. r²SCAN+rVV10 relaxed the slabs at a cutoff of 570 eV with a shifted 2×2 mesh, and their energies are single points with a shifted 4×4 mesh. rev-vdW-DF2 and vdW-DF2 each relaxed the lowest structure and its references again, with no search of its own (so a looser form may be lower in it) and with the slab scaled to its own lattice, at 510 eV (570 for vdW-DF2). The free adsorbate is in a box, at Γ with 0.01 eV of smearing. The DFT code's cutoffs are the middle of a smooth edge, and its single points have its search for lower electronic states. The slab's runs have no spin.", "slab": "The slab was cut from the bulk crystal, with 4 atomic layers. The lowest 2 are held at the bulk's places. Its cell has 64 Cu, and one adsorbate on one side, which is 1.14 per nm².", "search": "The learned potential PET-MAD with D3 and another learned potential proposed poses from 208 starts and 48 further moves. DFT took a few steps in 10 trials, and went on to relax 4. The search was for the whole molecule, and didn't look for its reactions, whose products may lie much lower. Starts were put in contact, so a barrier may lie between the gas and a structure here.", "known_errors": "Against 16 measured energies of NH₃ and small organic molecules on Cu, Ag, Au and Pt, r²SCAN+rVV10 failed our check. It missed them by 0.22 eV on average (31% of their mean), always binding too strongly, and changes between like cases by 0.22 eV (42%). The other methods' errors in the energies were 11% in rev-vdW-DF2, 34% in vdW-DF2 and 55% in RPBE (4 cases). None of those adsorbates had F or Sn. Against the RPA on its own structures, on Cu, Ru, Mo and TiN, r²SCAN+rVV10 bound molecules more strongly by 0.42 eV on average (44%, in 38 cases), and atoms and radicals by 0.45 eV (12%, in 17). rev-vdW-DF2 did so by 21% and 13%. In 70 random cases, two searches that were at least as thorough as this one differed by over 0.05 eV in five (by up to 1.2 eV, or about 50%), and in a sixth only one of them found a minimum with the molecule whole. So a lower structure is missed in a few per cent or more. In 25 cases, 1.3 to 2 times the area moved the energy by 0.02 eV on average (1%), and 0.19 at most. On ten metallic faces two more held layers moved CO's and O's energies by 0.06 eV on average (2%), and by 0.13 at most.", "doubts": ["Some of these results are doubtful; see the notes after them."], "adsorption_energy_eV": {"r²SCAN+rVV10": -2.66, "rev-vdW-DF2": -2.31, "vdW-DF2": -2.7}, "agreement": "The 3 functionals agree on the sign. They span 0.39 eV, or 15% of r²SCAN+rVV10's value.", "in_r²SCAN+rVV10": {"geometry": {"about": "A bond here is a distance within 0.4 Å of the sum of two covalent radii, or 0.3 Å with H.", "binding": "3 of its F are each bonded to 1 Cu of the surface; 1 of its F is bonded to 2 Cu of the surface.", "bonds_to_the_surface": {"adsorbate F (which had bonds to 1 Sn) to surface Cu": {"ang": [2.01, 2.01, 2.15, 2.22, 2.26], "bond_index_ICOBI": [0.13, 0.13, 0.09, 0.07, 0.06]}}, "height_of_its_lowest_F_over_the_outermost_Cu_ang": 1.68, "its_most_changed_bonds_free_and_adsorbed_ang": {"Sn–F": [[1.883, 2.223], [1.883, 2.215], [1.883, 2.105], [1.883, 2.097]]}, "largest_move_in_the_slab_but_for_H_ang": {"Cu": 0.11}, "shortest_distance_to_its_periodic_images_ang": 6.6}, "parts_of_the_energy_eV": {"straining_the_slab": 0.11, "straining_the_adsorbate": 5.87, "joining_the_two_in_those_shapes": -8.64}, "rVV10's_term_within_the_whole_eV": -0.44, "bader_charges_e": {"net_on_the_adsorbate's_atoms": -1.5, "at_its_closest_bonds_before_and_after": {"adsorbate F (which had bonds to 1 Sn)": [-0.68, -0.76], "surface Cu": [-0.03, 0.21]}}, "dipole_of_the_free_adsorbate_debye": 0.01, "work_function_clean_and_covered_eV": [4.93, 4.7], "d_band_centre_of_the_clean_site_from_the_fermi_level_eV": {"Cu": -2.6}, "vibrations": {"about": "Harmonic and unscaled. The slab is fixed but for atoms bonded to the adsorbate (unless 6.5 or more times as heavy as their partner), so some modes are partly the slab's. The zero-point change is with all of it fixed. The adsorbed list has only modes with over 12% of their kinetic energy on the adsorbate. Modes against the surface are rough, and those under 100 cm⁻¹ aren't listed.", "free_per_cm": [679, 678, 678, 645, 179, 177, 176, 134, 133], "adsorbed_per_cm": [436, 346, 313, 290, 274, 249, 238, 232, 212, 190, 185, 182, 180, 173, 167, 156, 149, 132, 124, 120, 116, 101], "change_of_zero_point_energy_on_adsorption_eV": -0.03}, "other_relaxed_structures": [{"binding": "4 of its F are each bonded to 1 Cu of the surface.", "closest_bonds": ["adsorbate F (which had bonds to 1 Sn) to surface Cu, 1.97 Å", "adsorbate F (which had bonds to 1 Sn) to surface Cu, 1.97 Å"], "energy_from_the_same_zero_eV": -2.66}, {"binding": "2 of its F are each bonded to 1 Cu of the surface; 2 of its F are each bonded to 2 Cu of the surface.", "closest_bonds": ["adsorbate F (which had bonds to 1 Sn) to surface Cu, 2.01 Å", "adsorbate F (which had bonds to 1 Sn) to surface Cu, 2.01 Å"], "energy_from_the_same_zero_eV": -2.59}, {"binding": "It is split into F3Sn (bonded to the surface's Cu) and F (bonded to the surface's Cu). Within the adsorbate 1 Sn–F bond opened.", "energy_from_the_same_zero_eV": -2.3}], "structure": {"about": "In Å, from the slab's nearest atom, with z along the outward normal.", "cell_ang": [[10.07, 0.0, 0.0], [-5.035, 8.721, 0.0], [0.0, 0.0, 27.0]], "adsorbate": ["Sn 1.32 -1.59 2.92", "F 0.05 -2.84 1.62", "F 2.62 -0.23 1.99", "F -0.01 -0.25 1.99", "F 2.65 -2.83 1.64"], "nearest_atoms_of_the_slab": ["Cu 0.00 0.00 0.00", "Cu 2.58 0.00 -0.01", "Cu 3.85 -2.21 -0.03", "Cu -1.28 -2.21 -0.04", "Cu 1.28 -2.21 -0.17", "Cu 0.02 -4.43 -0.05", "Cu 2.55 -4.43 -0.05", "Cu 5.09 -0.02 -0.08", "Cu -2.52 -0.02 -0.08", "Cu 5.08 -4.40 -0.08", "Cu 3.80 2.17 -0.08", "Cu -1.24 2.17 -0.08", "Cu 1.28 2.18 -0.08", "Cu -2.51 -4.40 -0.08"]}}, "as_the_other_functionals_relaxed_it": {"rev-vdW-DF2": {"lattice_longer_by_percent": 1.3, "binding": "4 of its F are each bonded to 1 Cu of the surface.", "bond_from_its_F_to_Cu_ang": 2.0}, "vdW-DF2": {"lattice_longer_by_percent": 5.4, "binding": "4 of its F are each bonded to 1 Cu of the surface.", "bond_from_its_F_to_Cu_ang": 2.04}}, "orbital_levels_from_the_vacuum_eV": {"about": "An empty level within 1.2 eV of the vacuum is left out.", "r²SCAN+rVV10": {"free_adsorbate": {"highest_filled": -10.77, "lowest_empty": -4.39}}}, "notes_on_the_results": {"doubts": ["It counts as whole, but has 1 Sn–F bond stretched by over 18%, and so has gone part of the way to a reaction."]}, "runs_below": "They are those on the slab with its adsorbate, and any that ran out of memory. The references' had like inputs, and are left out with their warnings. The first steps were stopped after six on purpose, which the DFT code can call a failure.", "run_times": ["relaxations with a learned potential, and not DFT (69 atoms): 22 s on one shared H100.", "search for poses with the learned potential PET-MAD-S 1.6.0 and D3 (69 atoms): 769 s on 16 vCPUs (AMD EPYC).", "r²SCAN+rVV10 first steps from several poses in the DFT code, 3 runs (69 atoms): 326 to 673 s each on 8 vCPUs (AMD EPYC, Intel Xeon).", "r²SCAN+rVV10 forces at displaced structures, for vibrations, in the DFT code, 2 runs (69 atoms): 4,960 to 5,921 s each on 8 vCPUs (AMD EPYC).", "r²SCAN+rVV10 single point, 5 runs (69 atoms): 191 to 687 s each on 16 vCPUs (AMD EPYC).", "rev-vdW-DF2 relaxation (69 atoms): 291 s on 8 vCPUs (AMD EPYC).", "rev-vdW-DF2 single point (69 atoms): 84 s on 16 vCPUs (AMD EPYC).", "vdW-DF2 relaxation (69 atoms): 319 s on 8 vCPUs (AMD EPYC).", "vdW-DF2 single point (69 atoms): 119 s on 16 vCPUs (AMD EPYC)."]}